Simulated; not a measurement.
{"formula": "Mg(ClO3)2·2H2O", "space_group": "P2_1/c", "property": "spin–orbit splittings at the band edges", "method": {"name": "r²SCAN with spin–orbit coupling", "program": "dft", "known_error": "In our tests on 11 semiconductors with no atom heavier than tellurium, r²SCAN's split-off energies were typically 5% under the measured ones (in Carrier and Wei, arXiv:cond-mat/0403409), while its gaps are usually too narrow, and its spin splittings have had only one test against measurement (Sakano et al., arXiv:1205.3005)."}, "notes": ["The bands, and so the gap, were made self-consistent with spin–orbit coupling, with no atom moved.", "The crystal has an inversion, which with time reversal keeps every level twofold, so no band's spins are split.", "Coordinates of k are in the reciprocal axes of the conventional cell.", "The remaining notes are on the crystal's structure and ground state.", "The gap in r²SCAN+rVV10 is typically 20 to 30% too narrow, by our tests."], "values": {"r²SCAN_gap_without_the_coupling_eV": 5.96, "r²SCAN_gap_with_the_coupling_eV": 5.96, "valence_top_at": "zone-boundary point k = (0.5, 0, 0)", "conduction_bottom_at": "near k = (0.5, 0.37, 0)", "valence_spin_splitting_meV": 0, "valence_spin_splitting_coefficient_α_eV_Å": 0, "conduction_spin_splitting_meV": 0, "conduction_spin_splitting_coefficient_α_eV_Å": 0}, "structure": {"cell": {"a": 6.223, "b": 5.328, "c": 9.78, "beta": 97.26}, "sites": [["Mg", "2a", 0, 0, 0], ["H", "4e", 0.2686, 0.1455, 0.4174], ["H", "4e", 0.3868, 0.2381, 0.0507], ["Cl", "4e", 0.2444, 0.6683, 0.2579], ["O", "4e", 0.0351, 0.6971, 0.3188], ["O", "4e", 0.1978, 0.7602, 0.6099], ["O", "4e", 0.269, 0.2078, 0.9767], ["O", "4e", 0.3939, 0.6384, 0.827]], "relaxed_in": "r²SCAN+rVV10", "starting_structure": "a calculated one from the Materials Project"}, "ground_state": {"method": "r²SCAN+rVV10", "program": "dft", "energy_above_hull_meV_per_atom": 57, "magnetic_order": "none"}, "notes_on_the_results": {"notes": ["Without the coupling, neither edge is a threefold level that lies clear of the other bands, so no split-off energy is given."]}, "run_times": {"this_property": ["r²SCAN single point (30 atoms, 36 k-points): 16 s on 4 vCPUs (AMD EPYC).", "r²SCAN single point (30 atoms, 120 k-points): 11 s on 16 vCPUs (AMD EPYC).", "r²SCAN single point with band energies, 4 runs (30 atoms, 36 k-points): from 8 s (bands at 30 k-points) to 15 s (bands at 53 k-points) on 16 vCPUs (AMD EPYC), summing to 43 s.", "r²SCAN+SOC single point with band energies (30 atoms, 36 k-points, with a search for the band edges over many further k-points): 18 s on 16 vCPUs (AMD EPYC).", "Together these used 20 vCPU-minutes."]}}